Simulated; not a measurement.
{"material": "amorphous SiO₂/largely crystalline HfO₂ with an oxide layer of 75% Be and 25% Sr", "family": "dipole layers between amorphous silica and largely crystalline hafnia", "design": {"dopant": "Be", "codopant": "Sr", "share": 25}, "added_cations_1e14_per_cm2": {"Be": 5.44, "Sr": 1.81}, "method": "Learned potentials made this structure. NEP89 quenched the two films, and PET-MAD relaxed them, and then, with every mass set to 25 u, melted the middle of the stack at 5000 K, held it at 3200 K for 4.5 ps, cooled it to 1400 K in 9 ps and then to 100 K, and relaxed it. r²SCAN at 500 eV (PAW, Γ point, dipole correction) then relaxed it for up to 12 steps, towards 0.12 eV/Å. Atoms tagged 0 stayed where the potentials put them, and those tagged 2 moved as one body. The undoped stacks' and crystalline oxides' values were calculated beforehand in the DFT code, with the same PAW files. A threshold shift is the vacuum step of a blank, which is the same stack with a layer of HfO₂, less this stack's.", "check_against_measurements": "This method missed its check: for six elements, differences between mean shifts were 0.32 V off, where 0.25 was allowed and predicting no change gives 0.44. That supports a large change's direction, and not its size. The other quantities are unchecked. No measured shift was compared for Be. Measured with Sr alone, in other stacks: the most negative of five caps of unknown dose (Kirsch et al., Applied Physics Letters, 2008), whose shifts were 0.25 to 0.6 V in size (Sivasubramani et al., VLSI Symposium 2007).", "limits": "There is no silicon channel, gate metal or fixed charge, and the layer was put at the interface by hand. The potentials have no explicit long-range electrostatics. PET-MAD's energies favour large dipoles more than r²SCAN's do, so it probably exaggerates differences between layers. The slab's free faces can set its gap. The melt's height is fixed by an assumed volume for each oxide, which the added thickness mostly repeats.", "note": "This is one small glass. Its step scatters from glass to glass by 0.6 to 1.2 V, depending on the layer, so only the mean of many is a prediction. A state's shares are as the DFT code divides it among the atoms, and another division would give other shares.", "zero_of_the_shifts": "The blank only adds HfO₂ to HfO₂, which should shift nothing, yet its vacuum step lies 0.26 ± 0.05 V from that of the stack with no layer, for an unknown cause. So the zero of these shifts is unsure by about that much, and those from the blank were mostly more negative than the measured ones.", "threshold_shift_of_all_cells_V": {"mean": -0.321, "standard_error": 0.072, "cells": 128, "mean_from_the_stack_with_no_layer": -0.056}, "r2SCAN": {"vacuum_step_hafnia_less_silica_eV": -1.072, "slab_gap_eV": 4.234, "highest_filled_state_shares": {"Si": 0.05, "O": 0.94, "Hf": 0.0, "Be": 0.0, "Sr": 0.01}, "lowest_empty_state_shares": {"Si": 0.0, "O": 0.39, "Hf": 0.6, "Be": 0.0, "Sr": 0.0}, "threshold_shift_V": -0.347, "largest_force_left_eV_per_angstrom": 0.053, "dopants": {"Be": {"effective_coordination_number": 3.09, "oxygen_bond_angstrom": 1.578, "share_of_its_oxygens_on_Si": 0.39, "share_of_its_oxygens_on_Hf": 0.89}, "Sr": {"effective_coordination_number": 3.86, "oxygen_bond_angstrom": 2.482, "share_of_its_oxygens_on_Si": 0.78, "share_of_its_oxygens_on_Hf": 0.56}}, "Si_O_Si_bridges": 37, "oxygens_on_one_Si": 21, "O_O_bonds": 0}, "structure_from_the_learned_potentials": {"cell_angstrom": [10.5, 10.5, 28.0], "elements": "Si O O Si Si Si Si O O Si Si O Si O O O O O O Si O O Si O O O O Si O Si O Si O O O O O O Si O O O Si O Si O Si Si O Si O Si Si O O Si O O O O O O O Si O Si O O O O O O O O O Hf Hf Hf O O O Hf O Hf O Hf O Hf Hf Hf O O O Hf O O Hf Hf O O Hf Hf O O O Hf O O Hf O O Hf O O O O O Hf Hf O O Hf O O Hf O O Hf Hf O O O O O O O O O O O Hf O O O O O O Be Be Be Be Sr O O Sr O Be O O Be", "tags": "0001100000110101011101100110010111110111010011111000110111100100101010101212122222122221221121121121212111221112112121221122122221112112112111221111111111111111", "positions_angstrom": [[0.76, 0.581, 5.932], [4.452, 4.374, 8.098], [8.65, 3.185, 6.821], [6.137, 3.645, 14.693], [8.263, 3.778, 9.998], [4.683, 7.5, 6.632], [5.706, 1.906, 6.025], [0.191, 9.733, 6.639], [2.17, 0.05, 5.28], [8.631, 1.666, 6.232], [7.71, 6.624, 10.826], [6.802, 3.676, 9.136], [9.533, 9.768, 7.781], [3.105, 5.411, 12.432], [4.379, 6.017, 6.019], [0.621, 5.38, 11.387], [1.183, 1.844, 6.857], [1.944, 0.951, 9.774], [9.53, 9.082, 14.37], [8.627, 10.269, 15.074], [5.341, 3.475, 5.76], [5.583, 10.374, 9.593], [9.255, 2.79, 15.085], [3.704, 10.429, 7.535], [3.813, 7.754, 7.987], [4.304, 7.936, 10.708], [9.509, 6.033, 13.279], [9.352, 4.511, 7.425], [2.787, 3.875, 6.121], [2.211, 5.107, 11.089], [4.206, 8.718, 5.641], [9.245, 6.892, 18.583], [10.211, 9.969, 9.244], [7.39, 0.196, 14.156], [10.017, 7.035, 16.974], [5.519, 9.645, 12.515], [7.197, 1.58, 5.482], [6.608, 7.3, 11.822], [5.21, 3.74, 9.396], [4.899, 4.384, 10.82], [8.646, 0.603, 7.474], [4.415, 7.454, 13.351], [1.56, 3.396, 7.069], [2.054, 3.38, 8.614], [3.203, 7.661, 9.534], [9.184, 7.358, 11.077], [10.344, 6.678, 12.002], [2.522, 2.434, 9.797], [2.035, 8.79, 9.684], [7.62, 7.162, 7.78], [9.89, 1.242, 5.239], [4.726, 0.668, 8.565], [5.196, 8.144, 12.044], [2.312, 3.456, 11.024], [8.622, 8.436, 7.777], [1.091, 10.063, 10.171], [7.194, 6.92, 9.318], [4.188, 2.183, 9.518], [5.632, 4.742, 13.541], [9.582, 4.357, 9.021], [0.354, 4.46, 6.79], [0.695, 10.186, 11.679], [4.675, 0.869, 5.305], [4.265, 4.461, 6.474], [8.468, 2.38, 10.683], [3.661, 10.243, 5.91], [2.616, 6.143, 9.874], [8.454, 5.859, 7.196], [1.019, 7.575, 12.65], [5.608, 1.663, 7.642], [5.241, 2.295, 14.555], [6.298, 7.531, 6.893], [9.749, 3.524, 16.48], [6.566, 1.504, 22.759], [1.765, 8.303, 15.341], [5.128, 1.502, 21.233], [6.317, 1.521, 17.808], [10.383, 4.998, 21.229], [6.24, 10.251, 20.946], [9.01, 4.997, 22.697], [3.714, 6.758, 20.754], [10.378, 1.502, 21.23], [5.64, 0.166, 16.565], [5.125, 8.504, 21.239], [3.712, 10.256, 20.751], [7.713, 10.251, 22.331], [8.972, 3.242, 20.746], [3.914, 6.867, 18.601], [7.716, 6.75, 22.331], [7.716, 3.247, 22.329], [2.626, 3.067, 15.202], [0.865, 5.664, 14.782], [3.754, 8.508, 22.711], [1.244, 8.276, 17.318], [9.565, 1.143, 15.122], [8.966, 6.752, 20.746], [3.48, 2.883, 18.715], [9.06, 10.343, 18.456], [1.314, 8.503, 22.758], [7.76, 7.382, 18.234], [2.463, 6.752, 22.336], [9.06, 3.351, 18.373], [6.249, 3.251, 20.938], [2.487, 1.05, 18.711], [7.584, 6.731, 15.153], [5.537, 6.524, 15.094], [0.999, 3.25, 20.938], [6.571, 4.998, 22.759], [2.052, 4.624, 16.149], [8.337, 9.551, 16.53], [9.685, 5.305, 18.908], [2.465, 3.25, 22.332], [8.363, 1.544, 17.605], [3.49, 0.547, 14.441], [0.992, 6.752, 20.945], [5.152, 8.434, 19.09], [0.99, 10.253, 20.945], [9.399, 7.188, 15.034], [2.461, 10.253, 22.335], [9.006, 8.502, 22.701], [4.703, 4.933, 18.919], [6.385, 8.692, 17.421], [3.756, 1.503, 22.707], [3.721, 3.249, 20.75], [2.457, 6.955, 13.964], [6.241, 6.753, 20.947], [1.319, 5.0, 22.758], [10.377, 8.503, 21.231], [5.132, 5.0, 21.234], [0.47, 10.225, 17.445], [5.956, 4.654, 15.991], [5.194, 6.946, 17.063], [8.962, 10.253, 20.744], [3.491, 5.818, 15.256], [1.922, 3.747, 17.923], [6.566, 8.501, 22.761], [10.307, 1.554, 19.084], [7.091, 10.194, 18.65], [1.314, 1.506, 22.76], [5.006, 1.451, 19.257], [5.394, 10.4, 14.512], [2.246, 6.47, 17.541], [3.76, 5.001, 22.703], [9.006, 1.497, 22.704], [5.72, 8.574, 15.318], [7.127, 3.625, 18.171], [10.168, 3.378, 13.914], [4.639, 4.792, 12.289], [1.033, 0.902, 18.288], [5.741, 4.245, 17.586], [10.425, 4.828, 13.806], [1.173, 0.041, 13.917], [4.822, 2.91, 17.275], [7.679, 3.112, 14.782], [7.564, 0.253, 11.006], [2.654, 8.802, 18.637], [3.047, 10.176, 19.28], [7.965, 5.048, 11.017], [10.14, 8.278, 19.045], [3.678, 2.053, 14.791]]}, "structure_after_r2SCAN": {"cell_angstrom": [10.5, 10.5, 28.0], "elements": "Si O O Si Si Si Si O O Si Si O Si O O O O O O Si O O Si O O O O Si O Si O Si O O O O O O Si O O O Si O Si O Si Si O Si O Si Si O O Si O O O O O O O Si O Si O O O O O O O O O Hf Hf Hf O O O Hf O Hf O Hf O Hf Hf Hf O O O Hf O O Hf Hf O O Hf Hf O O O Hf O O Hf O O Hf O O O O O Hf Hf O O Hf O O Hf O O Hf Hf O O O O O O O O O O O Hf O O O O O O Be Be Be Be Sr O O Sr O Be O O Be", "tags": "0001100000110101011101100110010111110111010011111000110111100100101010101212122222122221221121121121212111221112112121221122122221112112112111221111111111111111", "positions_angstrom": [[0.76, 0.581, 5.932], [4.452, 4.374, 8.098], [8.65, 3.185, 6.821], [6.235, 3.637, 14.498], [8.273, 3.759, 9.981], [4.683, 7.5, 6.632], [5.706, 1.906, 6.025], [0.191, 9.733, 6.639], [2.17, 0.05, 5.28], [8.631, 1.666, 6.232], [7.736, 6.597, 10.772], [6.829, 3.643, 9.094], [9.533, 9.768, 7.781], [3.143, 5.375, 12.328], [4.379, 6.017, 6.019], [0.639, 5.277, 11.299], [1.183, 1.844, 6.857], [1.97, 0.906, 9.708], [9.605, 9.056, 14.113], [8.7, 10.236, 14.809], [5.341, 3.475, 5.76], [5.596, 10.367, 9.572], [9.35, 2.77, 14.847], [3.704, 10.429, 7.535], [3.813, 7.754, 7.987], [4.34, 7.873, 10.613], [9.545, 5.998, 13.112], [9.352, 4.511, 7.425], [2.787, 3.875, 6.121], [2.235, 5.04, 11.009], [4.206, 8.718, 5.641], [9.357, 6.837, 18.344], [10.222, 9.961, 9.233], [7.465, 0.162, 13.881], [10.114, 6.982, 16.745], [5.511, 9.641, 12.356], [7.197, 1.58, 5.482], [6.677, 7.325, 11.774], [5.236, 3.7, 9.348], [4.918, 4.34, 10.758], [8.646, 0.603, 7.474], [4.456, 7.427, 13.205], [1.56, 3.396, 7.069], [2.054, 3.38, 8.614], [3.19, 7.621, 9.499], [9.233, 7.299, 10.916], [10.392, 6.627, 11.84], [2.528, 2.39, 9.766], [2.025, 8.744, 9.669], [7.62, 7.162, 7.78], [9.89, 1.242, 5.239], [4.726, 0.668, 8.565], [5.236, 8.127, 11.922], [2.346, 3.387, 11.01], [8.622, 8.436, 7.777], [1.109, 10.037, 10.143], [7.16, 6.885, 9.291], [4.192, 2.155, 9.483], [5.71, 4.752, 13.376], [9.582, 4.357, 9.021], [0.354, 4.46, 6.79], [0.741, 10.191, 11.651], [4.675, 0.869, 5.305], [4.265, 4.461, 6.474], [8.494, 2.371, 10.668], [3.661, 10.243, 5.91], [2.609, 6.099, 9.806], [8.454, 5.859, 7.196], [1.088, 7.512, 12.451], [5.608, 1.663, 7.642], [5.35, 2.284, 14.321], [6.298, 7.531, 6.893], [9.873, 3.485, 16.239], [6.7, 1.434, 22.505], [1.838, 8.288, 15.15], [5.262, 1.433, 20.979], [6.45, 1.485, 17.576], [10.518, 4.928, 20.975], [6.374, 10.182, 20.692], [9.145, 4.927, 22.443], [3.848, 6.688, 20.499], [10.512, 1.432, 20.976], [5.761, 0.134, 16.348], [5.26, 8.434, 20.984], [3.846, 10.186, 20.496], [7.847, 10.181, 22.077], [9.106, 3.173, 20.491], [4.023, 6.815, 18.364], [7.85, 6.681, 22.077], [7.851, 3.178, 22.075], [2.723, 3.042, 14.975], [0.939, 5.618, 14.566], [3.889, 8.438, 22.457], [1.353, 8.212, 17.117], [9.617, 1.118, 14.888], [9.1, 6.683, 20.492], [3.601, 2.809, 18.462], [9.184, 10.292, 18.207], [1.448, 8.433, 22.504], [7.883, 7.368, 18.012], [2.597, 6.683, 22.081], [9.18, 3.291, 18.137], [6.383, 3.181, 20.684], [2.613, 0.972, 18.461], [7.66, 6.728, 14.989], [5.609, 6.497, 14.888], [1.134, 3.18, 20.684], [6.706, 4.929, 22.504], [2.118, 4.58, 15.937], [8.426, 9.522, 16.267], [9.802, 5.25, 18.648], [2.599, 3.181, 22.078], [8.494, 1.498, 17.362], [3.585, 0.539, 14.286], [1.126, 6.683, 20.691], [5.269, 8.393, 18.855], [1.124, 10.184, 20.69], [9.467, 7.174, 14.829], [2.595, 10.184, 22.081], [9.141, 8.433, 22.447], [4.837, 4.871, 18.66], [6.495, 8.65, 17.189], [3.89, 1.433, 22.453], [3.856, 3.179, 20.495], [2.507, 6.927, 13.795], [6.375, 6.684, 20.693], [1.454, 4.93, 22.504], [10.511, 8.434, 20.977], [5.266, 4.93, 20.98], [0.591, 10.172, 17.176], [6.06, 4.629, 15.801], [5.296, 6.912, 16.844], [9.097, 10.184, 20.49], [3.559, 5.785, 15.08], [2.03, 3.672, 17.704], [6.701, 8.432, 22.507], [10.443, 1.484, 18.832], [7.228, 10.158, 18.41], [1.448, 1.436, 22.505], [5.126, 1.379, 19.005], [5.469, 10.381, 14.33], [2.338, 6.402, 17.337], [3.894, 4.932, 22.449], [9.14, 1.428, 22.45], [5.797, 8.55, 15.104], [7.25, 3.574, 17.948], [10.259, 3.339, 13.668], [4.656, 4.778, 12.192], [1.16, 0.839, 18.028], [5.853, 4.193, 17.377], [10.508, 4.793, 13.574], [1.271, 0.078, 13.868], [4.943, 2.85, 17.025], [7.777, 3.108, 14.56], [7.554, 0.277, 11.062], [2.784, 8.738, 18.403], [3.195, 10.115, 19.029], [7.94, 5.022, 10.994], [10.278, 8.208, 18.804], [3.793, 2.047, 14.584]]}, "run_times": ["melt and quench of 2 cells with the learned potential PET-MAD, 64 runs (160 atoms): 2,404 to 5,234 s each on 4 vCPUs (AMD EPYC, Intel Xeon).", "r²SCAN relaxation, 128 runs (160 atoms): 104 to 851 s each on 16 vCPUs (AMD EPYC, Intel Xeon).", "HSE06 single point, 4 runs (160 atoms): 372 to 573 s each on 16 vCPUs (AMD EPYC, Intel Xeon)."]}